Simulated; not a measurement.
{"formula": "CoNi7Si8", "space_group": "P-1", "property": "phonon spectrum", "method": {"name": "harmonic phonons by finite displacements in r²SCAN", "program": "The DFT code for the forces and phonopy 4.13 for the interpolation, with our own scripts for the force constants and sums", "known_error": "In our tests on crystals that r²SCAN makes metals without moments, the entropy at 298 K was typically 2% from the measured one and at worst 13% too low (13 crystals), the highest optical frequency at Γ, without any longitudinal shift, typically 4% and at worst 14% (14), and the zone's boundary wasn't tested."}, "notes": ["The force constants are from frozen waves at 8 distinct wavevectors, on a superlattice that is at least 15 Å across.", "The electrons are smeared by 0.15 eV, which weakens any anomaly that comes from the Fermi surface.", "The sums over the modes are given whether or not the crystal survives to each temperature, and leave out anharmonicity, thermal expansion and the electrons' part.", "The k-points can move a metal's low modes far: in our tests a denser mesh raised one by half in one metal, and made a large imaginary one real in another.", "An instability that the Fermi surface causes between the calculated wavevectors could be missed, as could a weak one to a uniform strain.", "The Debye temperature is that of a Debye spectrum with the same mean frequency, and can lie far from the usual one, which rests on the sound waves.", "The dispersion's lines are in the reciprocal axes of the conventional cell, and run from Γ up to the wave that doubles the primitive cell. A point with * is interpolated, which is least sure for the lowest branches, and can make a real mode imaginary. Only the lowest and the highest modes are listed, and … stands for the rest.", "Wavevectors q are in the reciprocal axes of the conventional cell.", "The remaining notes are on the crystal's structure and ground state.", "r²SCAN puts the magnetic metals Cr, Fe and Co too low in energy beside many of their compounds, so one that has been made can seem unstable, most of all where that element is among its competing phases."], "structure": {"cell": {"a": 7.584, "b": 7.594, "c": 8.358, "alpha": 114.41, "beta": 114.36, "gamma": 95.2}, "sites": [["Co", "2i", 0.0947, 0.2865, 0.374], ["Ni", "2i", 0.0367, 0.3459, 0.8735], ["Ni", "2i", 0.1533, 0.9639, 0.1242], ["Ni", "2i", 0.2126, 0.9029, 0.6225], ["Ni", "2i", 0.2856, 0.5969, 0.3752], ["Ni", "2i", 0.3476, 0.5366, 0.8774], ["Ni", "2i", 0.4047, 0.2145, 0.6269], ["Ni", "2i", 0.4658, 0.1552, 0.1263], ["Si", "2i", 0.0152, 0.4361, 0.6228], ["Si", "2i", 0.0686, 0.9912, 0.3747], ["Si", "2i", 0.1823, 0.265, 0.1284], ["Si", "2i", 0.2335, 0.8173, 0.873], ["Si", "2i", 0.262, 0.6828, 0.1252], ["Si", "2i", 0.3176, 0.2359, 0.8755], ["Si", "2i", 0.4259, 0.51, 0.6218], ["Si", "2i", 0.4865, 0.0684, 0.3751]], "relaxed_in": "r²SCAN", "starting_structure": "an ordered model of a disordered alloy, made by putting other elements into a structure from the Materials Project or the Crystallography Open Database and relaxing it with the learned potential PET-OMat"}, "values": {"has_imaginary_modes": false, "highest_frequency_cm-1": 423, "optical_frequencies_at_gamma_cm-1": [125, 131, 134, 136, 137, 139, 143, 144, 147, 148, 157, 159, 161, 166, 167, 168, 169, 177, 178, 179, 181, 185, 189, 189, 193, 196, 196, 206, 209, 218, 219, 224, 224, 228, 231, 231, 231, 235, 235, 238, 243, 244, 248, 249, 271, 278, 281, 283, 284, 290, 291, 294, 294, 296, 300, 301, 302, 305, 305, 313, 315, 332, 336, 346, 349, 353, 355, 358, 362, 364, 365, 366, 367, 373, 373, 375, 380, 381, 388, 388, 390, 392, 395, 397, 397, 400, 400, 404, 407, 408, 408, 413, 423], "frequencies_at_zone_boundary_cm-1": {"q = (1/2, 0, 1/2)": [80, 84, 97, 98, 101, 111, 139, 139, 141, 144, 150, 150, 153, 155, 164, 164, 167, 168, 170, 171, 176, 179, 187, 187, 192, 194, 197, 197, 206, 207, 207, 210, 211, 215, 217, 220, 221, 231, 232, 232, 235, 238, 241, 244, 246, 253, 257, 258, 268, 273, 278, 278, 284, 286, 292, 294, 298, 299, 301, 304, 312, 312, 317, 319, 333, 338, 339, 346, 351, 353, 354, 358, 363, 365, 366, 368, 378, 379, 382, 383, 384, 386, 388, 389, 392, 394, 396, 398, 400, 402, 403, 404, 409, 410, 412, 416], "q = (1/2, 0, 0)": [81, 84, 97, 98, 101, 112, 139, 141, 142, 143, 150, 150, 153, 155, 164, 165, 168, 168, 169, 170, 177, 179, 186, 189, 193, 194, 195, 199, 206, 206, 207, 208, 212, 215, 216, 219, 225, 230, 232, 233, 234, 236, 242, 244, 244, 254, 255, 259, 270, 271, 275, 282, 283, 286, 294, 294, 296, 299, 303, 304, 312, 314, 317, 318, 334, 337, 337, 347, 352, 354, 355, 358, 363, 364, 366, 367, 376, 380, 382, 384, 385, 385, 386, 392, 392, 393, 396, 397, 398, 400, 403, 405, 408, 409, 414, 415], "q = (0, 1/2, 1/2)": [82, 83, 96, 97, 112, 113, 133, 138, 144, 145, 150, 150, 153, 155, 165, 165, 165, 166, 168, 169, 179, 183, 185, 189, 189, 190, 194, 198, 205, 206, 207, 212, 213, 215, 216, 217, 220, 222, 232, 233, 236, 240, 240, 244, 248, 253, 255, 263, 267, 271, 279, 280, 281, 289, 290, 299, 301, 301, 302, 304, 308, 312, 317, 318, 330, 337, 344, 346, 349, 350, 356, 360, 363, 364, 365, 367, 377, 378, 380, 381, 386, 386, 388, 393, 394, 396, 396, 397, 399, 400, 401, 404, 408, 411, 415, 416], "q = (0, 1/2, 0)": [82, 83, 96, 98, 113, 113, 133, 139, 144, 145, 149, 150, 152, 155, 164, 164, 166, 166, 169, 170, 180, 182, 187, 187, 190, 190, 195, 198, 204, 205, 209, 209, 211, 215, 216, 217, 221, 224, 233, 235, 235, 236, 240, 247, 248, 252, 257, 262, 267, 270, 280, 282, 282, 288, 294, 295, 299, 300, 301, 305, 309, 313, 317, 318, 330, 339, 343, 346, 349, 350, 355, 360, 363, 363, 366, 367, 377, 379, 380, 382, 384, 387, 390, 392, 394, 395, 396, 397, 399, 399, 404, 405, 406, 410, 415, 416], "q = (1/2, 1/2, 0)": [94, 96, 98, 99, 113, 116, 122, 122, 131, 132, 136, 136, 150, 152, 153, 154, 173, 177, 178, 179, 179, 181, 191, 193, 196, 196, 203, 204, 208, 208, 211, 212, 219, 219, 219, 221, 223, 223, 224, 231, 235, 235, 241, 246, 247, 249, 257, 260, 265, 268, 272, 273, 274, 276, 292, 297, 299, 299, 299, 305, 309, 313, 317, 318, 326, 338, 342, 347, 354, 356, 358, 359, 361, 362, 366, 368, 372, 375, 384, 385, 386, 387, 389, 391, 393, 393, 395, 397, 398, 400, 402, 405, 408, 411, 420, 421], "q = (1/2, 1/2, 1/2)": [101, 103, 106, 106, 129, 130, 134, 134, 136, 136, 136, 137, 149, 152, 152, 153, 180, 181, 182, 182, 185, 187, 187, 190, 191, 193, 196, 197, 207, 207, 212, 213, 216, 218, 219, 221, 225, 225, 225, 226, 229, 233, 238, 238, 239, 244, 249, 260, 275, 276, 277, 277, 285, 286, 286, 289, 291, 297, 303, 304, 308, 313, 315, 318, 320, 331, 340, 345, 346, 348, 348, 353, 374, 375, 377, 377, 378, 379, 382, 384, 385, 386, 389, 389, 389, 391, 393, 394, 398, 399, 404, 407, 409, 410, 412, 415], "q = (0, 0, 1/2)": [106, 108, 114, 115, 135, 135, 137, 137, 139, 141, 141, 145, 149, 149, 155, 158, 161, 161, 164, 166, 168, 169, 181, 186, 191, 192, 194, 194, 196, 197, 206, 208, 210, 212, 215, 216, 221, 228, 229, 230, 235, 240, 241, 243, 247, 251, 258, 258, 263, 266, 283, 283, 283, 286, 291, 294, 298, 303, 305, 309, 317, 319, 321, 324, 325, 334, 338, 346, 350, 352, 354, 358, 363, 367, 369, 372, 373, 375, 376, 378, 382, 387, 388, 392, 394, 394, 397, 399, 399, 400, 402, 402, 407, 412, 413, 415]}, "dispersion_cm-1": {"(ζ, 0, 0)": {"ζ = 0": [0, 0, 0, 125, 131, 134, 136, 137, 139, 143, 144, 147, 148, 157, 159, 161, 166, "…", 407, 407, 408, 413, 423], "ζ = 1/4*": [44, 52, 95, 109, 113, 126, 132, 134, 138, 142, 146, 149, 152, 154, 155, "…", 405, 407, 409, 413, 420], "ζ = 1/2": [81, 84, 97, 98, 101, 112, 139, 141, 142, 143, 150, 150, 153, 155, 164, "…", 405, 408, 409, 414, 415]}, "(0, ζ, 0)": {"ζ = 0": [0, 0, 0, 125, 131, 134, 136, 137, 139, 143, 144, 147, 148, 157, 159, 161, 166, "…", 407, 407, 408, 413, 423], "ζ = 1/4*": [45, 52, 95, 111, 113, 129, 131, 132, 137, 143, 147, 148, 152, 154, 155, "…", 405, 406, 411, 414, 420], "ζ = 1/2": [82, 83, 96, 97, 113, 113, 133, 139, 144, 145, 149, 151, 152, 155, 164, "…", 405, 406, 410, 415, 416]}, "(0, 0, ζ)": {"ζ = 0": [0, 0, 0, 125, 131, 134, 136, 137, 139, 143, 144, 147, 148, 157, 159, 161, 166, "…", 407, 407, 408, 413, 423], "ζ = 1/4*": [58, 59, 76, 125, 133, 139, 140, 142, 143, 144, 147, 149, 152, 154, 155, "…", 403, 408, 411, 414, 418], "ζ = 1/2": [106, 108, 114, 115, 135, 135, 137, 137, 139, 141, 141, 145, 149, 149, 155, "…", 402, 407, 412, 413, 415]}}, "density_of_states": {"bin_width_cm-1": 25, "percent_of_modes": [0, 0, 1, 2, 4, 8, 6, 9, 10, 9, 5, 8, 7, 5, 8, 13, 7]}, "mean_frequency_cm-1": 267, "mean_frequency_by_element_cm-1": {"Co": 239, "Ni": 214, "Si": 317}, "debye_temperature_of_the_mean_frequency_K": 513, "widest_gap_cm-1": 0, "zero_point_energy_meV_per_atom": 49.7, "vibrational_free_energy_meV_per_atom": {"50 K": 50, "100 K": 48, "200 K": 38, "298 K": 20, "600 K": -78, "1000 K": -265}, "vibrational_entropy_J_per_K_mol_atoms": {"50 K": 0.8, "100 K": 4.6, "200 K": 14.3, "298 K": 22.3, "600 K": 38.4, "1000 K": 50.8}, "isochoric_heat_capacity_J_per_K_mol_atoms": {"50 K": 2.4, "100 K": 9.4, "200 K": 18.3, "298 K": 21.5, "600 K": 24.0, "1000 K": 24.6}, "isochoric_specific_heat_at_298_K_J_per_g_K": 0.495, "mean_on_site_force_constant_N_per_m": {"Co": 224, "Ni": 179, "Si": 179}, "rms_displacement_along_one_axis_at_298_K_Å": {"Co": 0.062, "Ni": 0.066, "Si": 0.069}, "rms_displacement_along_one_axis_at_0_K_Å": {"Co": 0.037, "Ni": 0.039, "Si": 0.046}, "rms_displacement_by_axis_at_298_K_Å": {"Co": {"a": 0.058, "b": 0.056, "c": 0.067}, "Ni": {"a": 0.062, "b": 0.062, "c": 0.07}, "Si": {"a": 0.07, "b": 0.069, "c": 0.068}}}, "ground_state": {"method": "r²SCAN", "program": "dft", "energy_above_hull_meV_per_atom": 2, "magnetic_order": "none"}, "notes_on_the_results": {"notes": ["The zone's boundary is listed only where a wave doubles the cell. The softest mode there has 56% of its kinetic energy on Ni, 31% on Si and 13% on Co.", "The spectrum has no gap wider than 6 cm⁻¹."]}, "run_times": {"this_property": ["r²SCAN single point, 433 runs: from 62 s (32 atoms, 192 k-points) to 15 min (64 atoms, 96 k-points) on 16 vCPUs, summing to 26 h.", "phonopy, phonon spectrum and thermal properties from given force constants (32 atoms): 6 s on 4 vCPUs (AMD EPYC).", "phonopy, phonon density of states from given force constants (32 atoms): 4 s on 4 vCPUs (AMD EPYC).", "phonopy, phonon dispersion from given force constants (32 atoms): 2 s on 4 vCPUs (AMD EPYC).", "Together these used 421 vCPU-hours."]}}